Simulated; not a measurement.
{"formula": "AgAl3As2Se2", "space_group": "P-4m2", "property": "self-trapping of a carrier as a small polaron", "of": {"carrier": "electron"}, "method": {"name": "r²SCAN supercell at one k-point, searched from several distortions in PBEsol, with the carrier's self-interaction avoided by taking its energy from an orbital of the distorted, neutral cell and its forces from a run with a twentieth of it", "program": "VASP 6.6.1, with our DFT code for the permittivities", "known_error": "In 34 cases in oxides and halides, of which only three were free holes, it agreed with measurement on whether a carrier traps itself."}, "notes": ["A starting distortion around a single atom was calculated for Al, and for no other element.", "Only a few of the crystal's bonds and sites were distorted, so a trap elsewhere isn't ruled out.", "The remaining notes are on the crystal's structure and ground state.", "r²SCAN puts Cu's and Ag's filled d levels too high, so such a compound's gap is typically 0.6 to 1.1 eV too narrow, and can close."], "structure": {"cell": {"a": 3.989, "c": 11.963}, "sites": [["Ag", "1a", 0, 0, 0], ["Al", "1d", 0, 0, 0.5], ["Al", "2f", 0.5, 0.5, 0.2622], ["As", "2g", 0, 0.5, 0.3806], ["Se", "2g", 0, 0.5, 0.8536]], "relaxed_in": "r²SCAN", "starting_structure": "a calculated one, made by putting other elements into a structure from the Materials Project or the Crystallography Open Database and relaxing it with the learned potential PET-OMat"}, "values": {"trapping_energy_eV": 0.0}, "ground_state": {"method": "r²SCAN", "program": "our DFT code", "energy_above_hull_meV_per_atom": 18, "magnetic_order": "none"}, "notes_on_the_results": {"notes": ["The supercell has 64 atoms, and its images lie 11.3 Å apart. In that cell, at one mean-value k-point, away from Γ, VASP relaxed three starting distortions with PBEsol, in which none bound the electron, and then the likeliest of them with r²SCAN. In r²SCAN, at that k-point, the undistorted cell's lowest empty orbital is 45% on Al, 26% on Se and 25% on As, counting only what lies within spheres about the atoms, which would miss much of it if it is s-like.", "No self-trapped electron was found. From the likeliest starting structure it spread too far to count as localised in both functionals, even when the forces that it exerts on the atoms were artificially increased. So the trapping energy is given as 0. A large polaron, wider than the cell, isn't ruled out."]}, "run_times": {"this_property": ["Our DFT code, r²SCAN single point (8 atoms, 50 k-points): 8 s on 4 vCPUs (AMD EPYC).", "Our DFT code, r²SCAN DFPT Γ-point phonons, permittivity and Born charges with their ground state (8 atoms, 100 k-points, further k-points of its own for the field's response): 30 s on 16 vCPUs (AMD EPYC)."]}}